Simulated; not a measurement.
{"title": "First ligand exchange, on β-Si₃N₄(0001) with 6.0 NH₂ and 6.0 NH per nm²: SiH₄ binds at N–H and loses H as H₂", "sort": "first ligand exchange", "process": "Steps of this sort occur in a precursor's half-cycle of atomic layer deposition. These molecules and this surface are one of many combinations that were calculated for comparison, and need not be a working process.", "equation": "N–H* + SiH₄ → N–SiH₃* + H₂", "notation": "A star marks what is bound to the surface.", "surface": "β-Si₃N₄(0001) with 6.0 NH₂ and 6.0 NH per nm²", "molecules": ["SiH₄, silane", "H₂, hydrogen"], "series": [{"series": "on several surfaces: SiH₄ binds at X–H and loses H as H₂", "what_changes": "the surface", "here": "β-Si₃N₄(0001) with 6.0 NH₂ and 6.0 NH per nm²"}, {"series": "on β-Si₃N₄(0001) with 6.0 NH₂ and 6.0 NH per nm²: MH₄ binds at N–H and loses H as H₂", "what_changes": "the central atom M", "here": "Si"}, {"series": "on β-Si₃N₄(0001) with 6.0 NH₂ and 6.0 NH per nm²: SiL₄ binds at N–H and loses L as HL", "what_changes": "the ligand L", "here": "H"}, {"series": "on β-Si₃N₄(0001) with 6.0 NH₂ and 6.0 NH per nm²: a precursor of Si binds at N–H and loses H as H₂", "what_changes": "the rest of the precursor", "here": "SiH₄"}], "method": {"slab": "The slab was cut from the bulk crystal, with five atomic planes. Its lowest layers are held at the bulk's places, and their cut bonds are capped with H. Its top was annealed with the learned potential PET-MAD-S 1.6, and r²SCAN+rVV10 then chose among several forms. The cell has r²SCAN+rVV10's own lattice constants. The crystal's own narrow channels run straight through the slab, to its held back. For this record DFT relaxed all but the 60 held atoms of the slab's 159 (Si₄₅N₆₉H₄₅), in a periodic cell of 13.16 by 13.16 Å at 120° (1.50 nm²) that is 25 Å high.", "dft": "Plane-wave PAW DFT in our DFT code, with a cutoff of 510 eV (around which the plane waves fade out), the Γ point alone, Gaussian smearing of 0.01 eV and a dipole correction. Each gas is one molecule in a box, at the same cutoff. Structures were converged on r²SCAN+rVV10's own forces, to 0.03 eV/Å unless a doubt says otherwise, by our optimiser, in which a learned potential only chooses the next point. Each energy is then a single point with a search for lower electronic states, magnetic ones included. The values in HSE06-D3(BJ), rev-vdW-DF2, RPBE and ωB97M-V are such single points on r²SCAN+rVV10's structures, and not those methods' own minima or saddles. RPBE has no dispersion term, so can put a state that dispersion binds, as it does a large adsorbed molecule, far too high.", "search": "Paths were searched with the potential PET-MAD (PET-MAD-S 1.6, learned from r²SCAN without spin), with D3(BJ) added. From 8 choices of reacting atoms it relaxed 191 poses with the bonds half made, tried to climb from 32 of them to saddles, and drove the bonds from 20 other starts, and found 47 paths, repeats included. The choices were of these sorts: at an NH₂ bonded to one Si, with that group's own hydrogen; at an NH bonded to two Si, with that group's own hydrogen; at an NH₂ bonded to one Si, whose proton is passed on by an NH bonded to two Si; at an NH bonded to two Si, whose proton is passed on by an NH₂ bonded to one Si. A second learned potential made 156 further searches for saddles and relaxed 200 poses of the adsorbed gas. 5 of the lowest paths were then tried in DFT. The record gives one that runs downhill from the gas if there is one, and otherwise the lowest, preferring those without side reactions. Each saddle has a negative curvature in DFT, and was followed down on both sides. A lower path, or another reaction altogether, may exist. Any barrier between the gas and the path's start wasn't searched for in DFT.", "clusters": "A value “on a cluster” is the slab's in ωB97M-V, plus the named method's less ωB97M-V's on H9NSi2, which is cut from each structure around the reacting atoms, with H on its 3 cut bonds. A gas is its own cluster. Those runs are our DFT code's, all-electron and scalar-relativistic, with the functionals in x2c-TZVPPall with added diffuse functions, and with no counterpoise correction. CCSD(T) is on restricted Hartree–Fock orbitals, with a frozen core and frozen natural orbitals, in x2c-TZVPPall, and MP2 adds the step to x2c-QZVPPall with diffuse functions, without extrapolating. Whatever the cluster leaves out, such as most of a molecule's binding by dispersion, stays the hybrid's. As a test of the cut, the change from r²SCAN+rVV10 to ωB97M-V in the barrier differs by 0.01 eV between cluster and slab, or 0% of that value.", "zero_point_terms": "They are harmonic, from the vibrations of 9 atoms at and around the reacting bonds, with all the others held. Each is for r²SCAN+rVV10's own states, and needn't suit a method whose value is between others.", "warnings": "The optimiser's points go through the program's interface for dynamics, which can warn of a trajectory's energy whenever the search jumps to an unrelated structure. A real change of electronic state at a given structure shows against its single point, and is then listed as a doubt."}, "known_errors": ["This sort of step missed our check against measurements. Against 4 measured apparent activation energies, of silanes with silica's OH and of water with Al–CH₃, with zero-point terms added, r²SCAN+rVV10 was off by 0.27 eV on average (31% of their mean size), and too low in 2. On the same structures the error was 0.26 eV (30%) in HSE06-D3(BJ), 0.28 eV (33%) in rev-vdW-DF2, 0.48 eV (56%) in RPBE. Of 5 differences over 0.3 eV between those cases, r²SCAN+rVV10 had the right sign in 3, and was off by 0.45 eV (55%) on average. One reference was measured in supercritical CO₂, and one is our slope through two measured rates. No barrier of a metal precursor, or on a nitride, was checked. As a rough test of energies, one molecule's ligand exchanges in r²SCAN+rVV10 released this share of a whole cycle's measured heat, which includes the film's condensation: 72% for Al₂O₃.", "In 97 random steps of this kind, searched with one potential, a second search with twice the tries found a path more than 0.1 eV lower, or one with no barrier, in 16, where barriers averaged 0.9 eV. Three slower ones hadn't ended, and neither search can find a mechanism that wasn't among its routes.", "On our structures, mostly of non-metals, VASP's single points repeated 133 of r²SCAN+rVV10's barriers to 0.008 eV on average (1% of their mean size), and 159 reaction energies to 0.012 eV (1%). A finer k-mesh moved such values by under 0.01 eV on average (under 1%), and by 0.17 eV at most.", "Energies are electronic ones, extrapolated to no smearing, with no zero-point, thermal or entropy terms and no spin–orbit coupling. They hold for this slab and coverage, and the slab's size wasn't varied for this case."], "reacting_bonds": {"site_and_mechanism": "at an NH₂ bonded to one Si, with that group's own hydrogen", "bonds_to_form": ["H137–H161", "Si160–N134"], "bonds_to_break": ["N134–H137", "Si160–H161"]}, "outcome": "One saddle was found on the path.", "values": [{"quantity": "barrier", "definition": "The energy of the saddle less that of the adsorbed complex. The path itself starts 0.09 eV above the latter, and no barrier between those two was calculated.", "eV": {"r²SCAN+rVV10": 1.45, "CCSD(T) on a cluster": 1.68, "HSE06-D3(BJ)": 1.43, "rev-vdW-DF2": 1.44, "RPBE": 1.62, "ωB97M-V": 1.63}, "agreement": "The slab's 4 methods with dispersion span 0.20 eV, or 14% of r²SCAN+rVV10's value.", "zero_point_term_to_add_eV": {"r²SCAN+rVV10": -0.12}}, {"quantity": "saddle's energy from the gas", "definition": "The energy of the saddle less that of the reactants apart. It's negative where the saddle lies below the gas's level.", "eV": {"r²SCAN+rVV10": 1.22, "CCSD(T) on a cluster": 1.42, "HSE06-D3(BJ)": 1.14, "rev-vdW-DF2": 1.26, "RPBE": 1.83, "ωB97M-V": 1.36}, "agreement": "The slab's 4 methods with dispersion agree on the sign, and span 0.22 eV, or 18% of r²SCAN+rVV10's value. RPBE, without dispersion, has the same sign as r²SCAN+rVV10.", "zero_point_term_to_add_eV": {"r²SCAN+rVV10": -0.07}}, {"quantity": "reverse barrier", "definition": "The energy of the saddle less that of the path's end.", "eV": {"r²SCAN+rVV10": 1.85, "CCSD(T) on a cluster": 2.09, "HSE06-D3(BJ)": 1.82, "rev-vdW-DF2": 1.87, "RPBE": 1.98, "ωB97M-V": 2.0}, "agreement": "The slab's 4 methods with dispersion span 0.18 eV, or 10% of r²SCAN+rVV10's value.", "zero_point_term_to_add_eV": {"r²SCAN+rVV10": 0.03}}, {"quantity": "largest rise", "definition": "Each method's own largest rise from one state to a later one, between the reactants and the products, among the states that it calculated. In r²SCAN+rVV10 it's from the adsorbed complex to the saddle.", "eV": {"r²SCAN+rVV10": 1.45, "CCSD(T) on a cluster": 1.68, "HSE06-D3(BJ)": 1.43, "rev-vdW-DF2": 1.44, "RPBE": 1.83, "ωB97M-V": 1.63}, "agreement": "The slab's 4 methods with dispersion span 0.20 eV, or 14% of r²SCAN+rVV10's value.", "zero_point_term_to_add_eV": {"r²SCAN+rVV10": -0.12}}, {"quantity": "adsorption energy", "definition": "The energy of the adsorbed complex less that of the reactants apart. It's negative where the gas binds, before it reacts. Only places near the reacting sites were searched.", "eV": {"r²SCAN+rVV10": -0.23, "CCSD(T) on a cluster": -0.26, "HSE06-D3(BJ)": -0.29, "rev-vdW-DF2": -0.18, "RPBE": 0.21, "ωB97M-V": -0.27}, "agreement": "The slab's 4 methods with dispersion agree on the sign, and span 0.11 eV, or 48% of r²SCAN+rVV10's value. RPBE, without dispersion, has the opposite sign to r²SCAN+rVV10.", "zero_point_term_to_add_eV": {"r²SCAN+rVV10": 0.05}}, {"quantity": "reaction energy", "definition": "The energy of the products apart less that of the reactants apart. It's negative where the step releases energy. The surface after was relaxed from this path's end, and may not be in its lowest form.", "eV": {"r²SCAN+rVV10": -0.58, "CCSD(T) on a cluster": -0.6, "HSE06-D3(BJ)": -0.6, "rev-vdW-DF2": -0.55, "RPBE": -0.16, "ωB97M-V": -0.57}, "agreement": "The slab's 4 methods with dispersion agree on the sign, and span 0.05 eV, or 9% of r²SCAN+rVV10's value. RPBE, without dispersion, has the same sign as r²SCAN+rVV10.", "zero_point_term_to_add_eV": {"r²SCAN+rVV10": -0.16}}, {"quantity": "reaction energy before anything leaves", "definition": "The energy of the path's end less that of the reactants apart.", "eV": {"r²SCAN+rVV10": -0.63, "CCSD(T) on a cluster": -0.67, "HSE06-D3(BJ)": -0.68, "rev-vdW-DF2": -0.61, "RPBE": -0.15, "ωB97M-V": -0.64}, "agreement": "The slab's 4 methods with dispersion agree on the sign, and span 0.07 eV, or 11% of r²SCAN+rVV10's value. RPBE, without dispersion, has the same sign as r²SCAN+rVV10.", "zero_point_term_to_add_eV": {"r²SCAN+rVV10": -0.1}}, {"quantity": "desorption energy of what leaves", "definition": "The energy of the products apart less that of the path's end. It includes the surface's relaxation afterwards, and no barrier to it was searched for.", "eV": {"r²SCAN+rVV10": 0.06, "CCSD(T) on a cluster": 0.07, "HSE06-D3(BJ)": 0.08, "rev-vdW-DF2": 0.06, "RPBE": -0.01, "ωB97M-V": 0.07}, "agreement": "The slab's 4 methods with dispersion agree on the sign, and span 0.02 eV.", "zero_point_term_to_add_eV": {"r²SCAN+rVV10": -0.06}}], "rate_constants": {"about": "log₁₀ of rates in s⁻¹ over one saddle at one site, by harmonic transition-state theory. Each takes its method's energies, and r²SCAN+rVV10's quantum vibrations of the atoms that the zero-point terms cover, with those under 50 cm⁻¹ raised to that. The spread is that of the methods with dispersion. It isn't the whole error, since tunnelling, other paths, anharmonic motion and the other atoms' entropy are left out. None is given where a barrier is too low for the theory, or from a molecule that the method binds by under 3kT. They haven't been checked against measurements, and aren't rates of growth or etching.", "tables": [{"of": "From the gas over the saddle. It's for a free site and an ideal gas at 1 Torr, and holds while adsorbed molecules mostly desorb again. None is given where they would mostly fill the site.", "rates": [{"celsius": 100, "log10_per_second": {"r²SCAN+rVV10": -13.2, "CCSD(T) on a cluster": -16.0, "HSE06-D3(BJ)": -12.1, "rev-vdW-DF2": -13.8, "RPBE": -21.4, "ωB97M-V": -15.1}, "spread_in_decades": 3.9}, {"celsius": 200, "log10_per_second": {"r²SCAN+rVV10": -9.9, "CCSD(T) on a cluster": -12.1, "HSE06-D3(BJ)": -9.1, "rev-vdW-DF2": -10.4, "RPBE": -16.4, "ωB97M-V": -11.4}, "spread_in_decades": 3.0}, {"celsius": 300, "log10_per_second": {"r²SCAN+rVV10": -7.8, "CCSD(T) on a cluster": -9.6, "HSE06-D3(BJ)": -7.1, "rev-vdW-DF2": -8.1, "RPBE": -13.1, "ωB97M-V": -9.0}, "spread_in_decades": 2.5}, {"celsius": 400, "log10_per_second": {"r²SCAN+rVV10": -6.2, "CCSD(T) on a cluster": -7.8, "HSE06-D3(BJ)": -5.6, "rev-vdW-DF2": -6.6, "RPBE": -10.8, "ωB97M-V": -7.3}, "spread_in_decades": 2.2}]}, {"of": "From the adsorbed complex over the saddle. The molecule can desorb instead, so this doesn't rank gases by how readily they react.", "rates": [{"celsius": 100, "log10_per_second": {"r²SCAN+rVV10": -6.3, "CCSD(T) on a cluster": -9.5, "HSE06-D3(BJ)": -6.0, "rev-vdW-DF2": -6.2, "RPBE": null, "ωB97M-V": -8.7}, "spread_in_decades": 3.5}, {"celsius": 200, "log10_per_second": {"r²SCAN+rVV10": -2.6, "CCSD(T) on a cluster": -5.1, "HSE06-D3(BJ)": -2.4, "rev-vdW-DF2": -2.5, "RPBE": null, "ωB97M-V": -4.5}, "spread_in_decades": 2.7}, {"celsius": 300, "log10_per_second": {"r²SCAN+rVV10": -0.2, "CCSD(T) on a cluster": -2.2, "HSE06-D3(BJ)": 0.0, "rev-vdW-DF2": null, "RPBE": null, "ωB97M-V": -1.7}}, {"celsius": 400, "log10_per_second": {"r²SCAN+rVV10": 1.5, "CCSD(T) on a cluster": -0.2, "HSE06-D3(BJ)": 1.7, "rev-vdW-DF2": null, "RPBE": null, "ωB97M-V": 0.2}}]}]}, "notes": ["A separate search over sites and conformers found no product of this equation alone that lies more than 0.05 eV below this path's."], "states": {"about": "All of these are r²SCAN+rVV10's, unless a key names another method. An atom's number is its place in the cell, and a bonded neighbour is any atom within about 1.3 times the sum of the covalent radii, which at a saddle can be a mere contact. Energies count from the surface before the step, with any arriving gas far away. An imaginary wavenumber is from DFT's curvature along a direction that the optimiser's model gave, so its size is a lower limit. Stiff vibrations are the harmonic ones above 1300 cm⁻¹, of the atoms around the reacting bonds alone. A slab's gap and edges are those of the whole thin slab at its k-points, surface states and underside included, so they aren't the material's own. Where a molecule has no bound empty level, its LUMO is a state of its box. The dipole is the whole cell's, and is positive where its positive end is on top.", "in_order": [{"state": "the surface before the step", "is": "a minimum", "lengths_Å": {"N134–H137": 1.01}, "stiff_vibrations_per_cm": [1536, 3525, 3624], "bonded_neighbours_Å": {"N134": "H140 1.01, H137 1.01, Si86 1.73", "H137": "N134 1.01"}, "bader_charges_e": {"N134": -1.57, "H137": 0.36}, "gap_eV": {"r²SCAN+rVV10": 3.73, "HSE06-D3(BJ)": 4.21}, "band_edges_from_the_vacuum_eV": {"r²SCAN+rVV10": {"highest_filled": -4.25, "lowest_empty": -0.52}, "HSE06-D3(BJ)": {"highest_filled": -4.84, "lowest_empty": -0.63}}, "dipole_e_Å": 0.76}, {"state": "the arriving gas", "is": "a molecule of SiH₄", "lengths_Å": {"Si160–H161": 1.48}, "stiff_vibrations_per_cm": [2237, 2242, 2242, 2244], "bonded_neighbours_Å": {"Si160": "H161 1.48, H163 1.48, H162 1.48, H164 1.48", "H161": "Si160 1.48"}, "bader_charges_e": {"Si160": 2.77, "H161": -0.69}, "homo_lumo_gap_eV": {"r²SCAN+rVV10": 8.81, "HSE06-D3(BJ)": 9.02}}, {"state": "the adsorbed complex", "is": "a minimum off the path, the lowest that was found with the gas whole, which may lie at another site", "energy_eV": -0.23, "lengths_Å": {"Si160–H161": 1.49, "Si160–N134": 3.25, "Si160–N153": 3.37}, "stiff_vibrations_per_cm": [1533, 2201, 2208, 2232, 2278, 3500, 3598], "bonded_neighbours_Å": {"N134": "H140 1.01, H137 1.01, Si86 1.73", "N153": "H156 1.01, H159 1.01, Si93 1.73", "Si160": "H162 1.47, H164 1.48, H161 1.49, H163 1.49", "H161": "Si160 1.49"}, "bader_charges_e": {"N134": -1.56, "N153": -1.56, "Si160": 2.77, "H161": -0.7, "sum over the atoms from the gas": -0.02}, "gap_eV": {"r²SCAN+rVV10": 3.79, "HSE06-D3(BJ)": 4.26}, "dipole_e_Å": 0.6}, {"state": "the path's start", "is": "a minimum", "energy_eV": -0.14, "lengths_Å": {"H137–H161": 2.57, "Si160–N134": 3.21, "N134–H137": 1.01, "Si160–H161": 1.48}}, {"state": "the saddle", "is": "a saddle", "energy_eV": 1.22, "lengths_Å": {"H137–H161": 1.2, "Si160–N134": 1.83, "N134–H137": 1.18, "Si160–H161": 1.98}, "angles_deg": {"N134–H137–H161": 140, "Si160–H161–H137": 70, "H137–N134–Si160": 77, "H161–Si160–N134": 72}, "imaginary_wavenumber_per_cm": 1136, "stiff_vibrations_per_cm": [1412, 1487, 1903, 2044, 2197, 2239, 3304], "bonded_neighbours_Å": {"N134": "H140 1.03, H137 1.18, Si86 1.78, Si160 1.83", "H137": "N134 1.18", "Si160": "H162 1.48, H164 1.48, H163 1.52, N134 1.83", "H161": "none"}, "bader_charges_e": {"N134": -1.85, "H137": 0.39, "Si160": 2.86, "H161": -0.57}, "gap_eV": {"r²SCAN+rVV10": 4.08, "HSE06-D3(BJ)": 4.59}, "dipole_e_Å": 0.24}, {"state": "the path's end", "is": "a minimum", "energy_eV": -0.63, "lengths_Å": {"H137–H161": 0.74, "Si160–N134": 1.71, "N134–H137": 4.6, "Si160–H161": 4.6}, "stiff_vibrations_per_cm": [2158, 2181, 2208, 3428, 4384], "bonded_neighbours_Å": {"N134": "H140 1.02, Si160 1.71, Si86 1.73", "H137": "H161 0.74", "Si160": "H162 1.49, H163 1.49, H164 1.49, N134 1.71", "H161": "H137 0.74"}, "bader_charges_e": {"N134": -2.05, "H137": 0.01, "Si160": 2.92, "H161": -0.02}, "gap_eV": {"r²SCAN+rVV10": 4.0, "HSE06-D3(BJ)": 4.47}, "dipole_e_Å": 0.51}, {"state": "the surface after the step", "is": "a minimum", "lengths_Å": {"Si160–N134": 1.71}, "stiff_vibrations_per_cm": [2156, 2180, 2205, 3430], "bonded_neighbours_Å": {"N134": "H140 1.02, Si160 1.71, Si86 1.73", "Si160": "H162 1.49, H163 1.49, H164 1.49, N134 1.71"}, "bader_charges_e": {"N134": -2.05, "Si160": 2.92}, "gap_eV": {"r²SCAN+rVV10": 3.91, "HSE06-D3(BJ)": 4.4}, "band_edges_from_the_vacuum_eV": {"r²SCAN+rVV10": {"highest_filled": -4.54, "lowest_empty": -0.63}, "HSE06-D3(BJ)": {"highest_filled": -5.13, "lowest_empty": -0.73}}, "dipole_e_Å": 0.52}, {"state": "the leaving gas", "is": "a molecule of H₂", "lengths_Å": {"H137–H161": 0.74}, "stiff_vibrations_per_cm": [4428], "bonded_neighbours_Å": {"H137": "H161 0.74", "H161": "H137 0.74"}, "bader_charges_e": {"H137": 0.0, "H161": 0.0}, "homo_lumo_gap_eV": {"r²SCAN+rVV10": 10.91, "HSE06-D3(BJ)": 11.48}}]}, "structures": {"about": "Positions in Å of the reacting groups and the atoms that hold them, with the vacuum along +z. The slab is periodic in its plane, so two bonded atoms may be printed a cell apart. The minima and saddles are r²SCAN+rVV10's.", "the path's start": "Si86 1.53 9.81 13.03; N134 1.91 9.01 14.51; H137 2.68 9.33 15.07; H140 1.84 8.00 14.53; Si160 0.72 10.03 17.31; H161 1.75 10.97 16.81; H162 1.29 8.67 17.44; H163 -0.46 10.04 16.42; H164 0.30 10.49 18.66", "the saddle": "Si86 1.53 9.84 12.98; N134 1.96 8.93 14.45; H137 3.06 9.04 14.84; H140 1.70 7.94 14.32; Si160 1.72 9.60 16.13; H161 3.66 9.49 15.78; H162 2.03 8.65 17.22; H163 0.21 9.63 16.14; H164 2.03 11.03 16.37", "the path's end": "Si86 1.53 9.81 13.02; N134 1.99 8.94 14.43; H137 5.66 6.96 16.38; H140 1.82 7.94 14.34; Si160 2.36 9.52 15.99; H161 5.80 6.64 17.03; H162 2.19 8.42 16.98; H163 1.51 10.66 16.42; H164 3.77 10.01 16.11"}, "run_times": ["search for the step's paths with the learned potential PET-MAD and D3(BJ) (164 atoms): 6,252 s on 16 vCPUs (AMD EPYC).", "first guesses at the step's saddles with the learned potential PET-MAD and D3(BJ) (164 atoms): 440 s on 16 vCPUs (Intel Xeon).", "searches for saddles and their ends with a learned potential, and not DFT, 3 runs (164 atoms): 42 to 274 s each on one shared H100.", "turning groups about their bonds, with no energies: 4 s on 4 vCPUs (AMD EPYC).", "relaxations with a learned potential, and not DFT, 2 runs (162 to 164 atoms): 24 to 50 s each on one shared H100.", "checks of the proposed structures with the learned potential PET-MAD and D3(BJ), 2 runs (164 atoms): 36 to 312 s each on 8 vCPUs (AMD EPYC, Intel Xeon).", "r²SCAN+rVV10 relaxation in our DFT code, with the learned potential PET-MAD choosing the steps, 10 runs (159 to 164 atoms): 33 to 140 s each on 16 vCPUs (AMD EPYC, Intel Xeon).", "r²SCAN+rVV10 single point in our DFT code, with a search for lower electronic states, 13 runs (159 to 164 atoms): 44 to 82 s each on 16 vCPUs (AMD EPYC, Intel Xeon).", "r²SCAN+rVV10 relaxation of a molecule in our DFT code, with the learned potential PET-MAD choosing the steps, 2 runs (2 to 5 atoms): 14 to 16 s each on 8 vCPUs (AMD EPYC, Intel Xeon).", "r²SCAN+rVV10 single point of a molecule in our DFT code, with a search for lower electronic states, 2 runs (2 to 5 atoms): 14 to 19 s each on 8 vCPUs (AMD EPYC).", "r²SCAN+rVV10 search for saddles and their ends in our DFT code, with the learned potential PET-MAD choosing the steps (164 atoms): 1,411 s on 16 vCPUs (Intel Xeon).", "search for the lowest product with the learned potential PET-MAD and D3(BJ) (164 atoms): 1,040 s on 16 vCPUs (AMD EPYC).", "rev-vdW-DF2 single point of a molecule in our DFT code, with a search for lower electronic states, 2 runs (2 to 5 atoms): 13 to 16 s each on 8 vCPUs (AMD EPYC).", "RPBE single point of a molecule in our DFT code, with a search for lower electronic states, 2 runs (2 to 5 atoms): 6 to 9 s each on 8 vCPUs (AMD EPYC).", "HSE06-D3(BJ) single point of a molecule in our DFT code, with a search for lower electronic states, 2 runs (2 to 5 atoms): 11 to 17 s each on 8 vCPUs (AMD EPYC).", "ωB97M-V single point of a molecule in our DFT code, with a search for lower electronic states, 2 runs (2 to 5 atoms): 30 to 44 s each on 8 vCPUs (AMD EPYC).", "rev-vdW-DF2 single point in our DFT code, with a search for lower electronic states (159 atoms): 39 s on 16 vCPUs (AMD EPYC).", "RPBE single point in our DFT code, with a search for lower electronic states (159 atoms): 32 s on 16 vCPUs (Intel Xeon).", "HSE06-D3(BJ) single point in our DFT code, with a search for lower electronic states (159 atoms): 13 s on one H200.", "ωB97M-V single point in our DFT code, with a search for lower electronic states (159 atoms): 23 s on one H200.", "rev-vdW-DF2 single points on 4 structures in our DFT code, with a search for lower electronic states (164 atoms): 145 s on 16 vCPUs (AMD EPYC).", "RPBE single points on 4 structures in our DFT code, with a search for lower electronic states (164 atoms): 138 s on 16 vCPUs (AMD EPYC).", "HSE06-D3(BJ) single points on 4 structures in our DFT code, with a search for lower electronic states (164 atoms): 62 s on one H200.", "ωB97M-V single points on 4 structures in our DFT code, with a search for lower electronic states (164 atoms): 82 s on one H200.", "r²SCAN+rVV10 force constants by finite differences in our DFT code, 5 runs (159 to 164 atoms): 188 to 675 s each on 16 vCPUs (AMD EPYC, Intel Xeon).", "r²SCAN+rVV10 force constants by finite differences in our DFT code, 2 runs (2 to 5 atoms): 25 to 67 s each on 8 vCPUs (AMD EPYC).", "single points of a molecule or a capped cluster in HSE06-D3(BJ), ωB97M-V, r²SCAN+rVV10, in a triple-zeta basis, in our DFT code, 7 runs (2 to 12 atoms): 5 to 11 s each on 8 vCPUs (AMD EPYC).", "CCSD(T) of a molecule or a capped cluster in a triple-zeta basis, with MP2 in a quadruple-zeta one, in our DFT code, 7 runs (2 to 12 atoms): 5 to 35 s each on 8 vCPUs (AMD EPYC)."]}